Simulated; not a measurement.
{"formula": "Sc4Ge2C", "space_group": "I4/mmm", "property": "Bader charges", "method": {"name": "r²SCAN, with Bader's analysis of the density", "program": "our DFT code", "known_error": "In our tests on over 100 crystals, our DFT code's and VASP's mean charges of an element differed by 0.01 e in the median, and by about 0.3 e at most, in perchlorates, where our DFT code's match a calculation with all the electrons."}, "notes": ["A Bader charge is not an oxidation state: in a salt it's usually smaller, and in an alloy it also counts how the atoms share the space.", "Our own script averages the atoms' charges, and gives any maximum of the density on a bond between two like atoms of a non-metal or metalloid to those atoms.", "Electrons between the atoms, as in an electride, count as an atom's unless the density has a maximum there."], "values": {"mean_charges_e": {"Sc": 1.6, "Ge": -2.09, "C": -2.21}, "mean_basin_volumes_Å3": {"Sc": 11.5, "Ge": 35.6, "C": 15.6}}, "structure": {"cell": {"a": 4.329, "c": 14.18}, "sites": [["Sc", "4c", 0, 0.5, 0], ["Sc", "4e", 0, 0, 0.1638], ["Ge", "4e", 0, 0, 0.3605], ["C", "2a", 0, 0, 0]], "relaxed_in": "r²SCAN", "starting_structure": "a calculated one from the Open Quantum Materials Database"}, "ground_state": {"method": "r²SCAN", "program": "our DFT code", "energy_above_hull_meV_per_atom": 0, "magnetic_order": "none"}, "run_times": {"this_property": ["Our DFT code, r²SCAN single point with Bader charges (7 atoms, 800 k-points): 20 s on 4 vCPUs (AMD EPYC)."]}}